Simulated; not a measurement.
{"formula": "Mg2RhSi", "space_group": "P6_3/mmc", "property": "plasma frequency and Fermi velocity", "method": {"name": "r²SCAN", "program": "The DFT code and BoltzTraP2 26.3.1", "known_error": "In our tests on 28 metals, its plasma frequencies missed the measured ones by 13% in the median and were mostly too high, most of all in the magnets Fe and FeSn, at 1.7 and 2.6 times the measured."}, "notes": ["BoltzTraP2 interpolated the bands from 150 irreducible k-points. The sums over the Fermi surface are at 300 K, without spin–orbit coupling. The plasma frequency is Drude's, unscreened. All electrons are taken to have one mean free path λ, which isn't calculated. Correlations that make electrons heavier are left out."], "structure": {"cell": {"a": 4.166, "c": 8.872}, "sites": [["Mg", "4f", "1/3", "2/3", 0.5858], ["Rh", "2c", "1/3", "2/3", 0.25], ["Si", "2b", 0, 0, 0.25]], "relaxed_in": "r²SCAN", "starting_structure": "a calculated one from the Open Quantum Materials Database"}, "values": {"plasma_frequency_eV": 5.27, "rms_fermi_velocity_1e5_m_per_s": 9.85, "resistivity_times_mean_free_path_1e-16_ohm_m2": 18.3, "lowest_plasma_frequency_eV": 1.18, "highest_plasma_frequency_eV": 6.4, "resistivity_times_mean_free_path_along_best_axis_1e-16_ohm_m2": 12.5, "resistivity_times_mean_free_path_along_worst_axis_1e-16_ohm_m2": 266}, "ground_state": {"method": "r²SCAN", "program": "dft", "energy_above_hull_meV_per_atom": 0, "magnetic_order": "none"}, "notes_on_the_results": {"notes": ["The plasma frequency is 6.40 eV in the ab plane and 1.18 along c, with a root mean square of 5.27. On their own k-mesh, these sums have 0.18 states per eV and atom at the Fermi level.", "The resistivity times λ is 12.5 × 10⁻¹⁶ Ω m² in the ab plane and 266 along c, with a harmonic mean of 18.3."]}, "run_times": {"this_property": ["r²SCAN single point with band energies, 2 runs (8 atoms, 500 k-points): 14 s (bands at 64 k-points) and 21 s (bands at 150 k-points) on 4 vCPUs (AMD EPYC).", "r²SCAN single point with band energies (8 atoms, 500 k-points, bands at 320 k-points): 11 s on 16 vCPUs (AMD EPYC).", "BoltzTraP2, band interpolation and Boltzmann transport, 2 runs (8 atoms, 5 bands): 12 s (64 irreducible k-points) and 13 s (150 irreducible k-points) on 4 vCPUs (AMD EPYC).", "Together these used 6.9 vCPU-minutes."]}}